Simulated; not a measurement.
{"formula": "La2CoGe3", "space_group": "Fmmm", "property": "Bader charges", "method": {"name": "r²SCAN, with Bader's analysis of the density", "program": "our DFT code", "known_error": "In our tests on over 100 crystals, our DFT code's and VASP's mean charges of an element differed by 0.01 e in the median, and by about 0.3 e at most, in perchlorates, where our DFT code's match a calculation with all the electrons."}, "notes": ["A Bader charge is not an oxidation state: in a salt it's usually smaller, and in an alloy it also counts how the atoms share the space.", "Our own script averages the atoms' charges, and gives any maximum of the density on a bond between two like atoms of a non-metal or metalloid to those atoms.", "Electrons between the atoms, as in an electride, count as an atom's unless the density has a maximum there.", "The remaining notes are on the crystal's structure and ground state.", "r²SCAN puts the magnetic metals Cr, Fe and Co too low in energy beside many of their compounds, so one that has been made can seem unstable, most of all where that element is among its competing phases.", "r²SCAN can give a metal moments that are too large, or that the real one lacks, and can choose the wrong order."], "structure": {"cell": {"a": 8.459, "b": 8.789, "c": 14.552}, "sites": [["La", "8f", 0.25, 0.25, 0.25], ["La", "8h", 0, 0.2509, 0], ["Co", "8i", 0, 0, 0.1599], ["Ge", "8i", 0, 0, 0.3236], ["Ge", "16n", 0.2414, 0, 0.0866]], "relaxed_in": "r²SCAN", "starting_structure": "a calculated one from the Alexandria database"}, "values": {"mean_charges_e": {"La": 1.51, "Co": -0.47, "Ge": -0.85}, "mean_basin_volumes_Å3": {"La": 22.9, "Co": 18.2, "Ge": 23.8}}, "ground_state": {"method": "r²SCAN", "program": "our DFT code", "energy_above_hull_meV_per_atom": 8, "magnetic_order": "antiferromagnetic"}, "repeats": [{"of": "Bader's analysis", "report": ["The program critic2 divided VASP's r²SCAN density of our DFT code's structure among the atoms by Bader's method.", "Bader charges, in e, as each element's mean: La +1.50, Co −0.46 and Ge −0.85."]}], "run_times": {"this_property": ["Our DFT code, r²SCAN single point with Bader charges (24 atoms, 180 k-points, spin-polarised): 2.0 min on 16 vCPUs (Intel Xeon)."]}}